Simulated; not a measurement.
{"formula": "Li4Cr3Ti3Sn2O16", "space_group": "Cm", "property": "a calculation that gave no result", "of": {"calculation": "a fit to the energies of spin orders", "settings": {"transition": "Curie"}}, "method": {"name": "a fit to the energies of spin orders, for the crystal as relaxed in r²SCAN+U (U = 1 eV on Cr and 1.4 eV on Ti)", "program": "The DFT code for the ground state"}, "notes": ["The remaining notes are on the crystal's structure and ground state.", "In our tests on oxides, the gap in r²SCAN with a U missed measured ones by 0.5 eV on average, and was about as often too wide as too narrow.", "r²SCAN+U can choose the wrong magnetic order, or give one to a crystal that really has none."], "caution": "The crystal's structure or ground state is in some doubt; see the notes after the results.", "structure": {"cell": {"a": 10.234, "b": 5.882, "c": 9.685, "beta": 90.45}, "sites": [["Li", "2a", 0, 0, 0], ["Li", "2a", 0.0002, 0, 0.5001], ["Li", "2a", 0.3341, 0, 0.4036], ["Li", "2a", 0.6673, 0, 0.9073], ["Cr", "2a", 0.1685, 0, 0.7218], ["Cr", "4b", 0.0846, 0.2556, 0.2215], ["Ti", "2a", 0.8305, 0, 0.2234], ["Ti", "4b", 0.4167, 0.2378, 0.7219], ["Sn", "2a", 0.328, 0, 1.0007], ["Sn", "2a", 0.666, 0, 0.4972], ["O", "2a", 0.1573, 0, 0.1068], ["O", "2a", 0.3287, 0, 0.6105], ["O", "2a", 0.4813, 0, 0.8543], ["O", "2a", 0.5182, 0, 0.3457], ["O", "2a", 0.6707, 0, 0.1144], ["O", "2a", 0.8368, 0, 0.6071], ["O", "2a", 0.9986, 0, 0.3162], ["O", "2a", 1.0006, 0, 0.8155], ["O", "4b", 0.0785, 0.2438, 0.6072], ["O", "4b", 0.2431, 0.2769, 0.344], ["O", "4b", 0.2593, 0.2242, 0.845], ["O", "4b", 0.4159, 0.2595, 0.1095]], "relaxed_in": "r²SCAN+U (U = 1 eV on Cr and 1.4 eV on Ti)", "starting_structure": "a calculated one from the Materials Project"}, "ground_state": {"method": "r²SCAN+U", "program": "dft", "energy_above_hull_meV_per_atom": 21, "magnetic_order": "ferrimagnetic", "kind_of_order_is_decided_in_this_method": false}, "notes_on_the_results": {"notes": ["The calculation in r²SCAN+U (U = 1 eV on Cr and 1.4 eV on Ti) gave no ordering temperature. The couplings were to be fitted to the energies of collinear orders. 15 runs were made, in cells of up to 56 atoms, of which 5 are left out, for moments that changed their sizes or directions. The k-meshes have 32 to 60 points. That leaves too few to fix the couplings, so there are no values. Spins that turn over or change size with their order don't follow a Heisenberg model.", "The remaining notes are on the crystal's structure and ground state.", "The magnetic order is undecided, since the lowest states are too close to rank with confidence."]}, "run_times": {"this_calculation": ["r²SCAN+U single point, 15 runs (spin-polarised): from 12 s (28 atoms, 60 k-points) to 3.9 min (56 atoms, 32 k-points) on 16 vCPUs, summing to 16 min."]}}